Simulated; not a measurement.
{"material": "amorphous SiO₂/largely crystalline HfO₂ with an oxide layer of Tm, at 10.9×10¹⁴ cations/cm²", "family": "thinner and thicker dipole layers between amorphous silica and largely crystalline hafnia", "design": {"dopant": "Tm", "codopant": null, "share": 50, "cations": 12}, "added_cations_1e14_per_cm2": {"Tm": 10.88}, "method": "Learned potentials made this structure. NEP89 quenched the two films, and PET-MAD relaxed them, and then, with every mass set to 25 u, melted the middle of the stack at 5000 K, held it at 3200 K for 4.5 ps, cooled it to 1400 K in 9 ps and then to 100 K, and relaxed it. r²SCAN in our DFT code at 500 eV (PAW, Γ point, dipole correction) then relaxed it for up to 12 steps, towards 0.12 eV/Å. Atoms tagged 0 stayed where the potentials put them, and those tagged 2 moved as one body. The undoped stacks' and crystalline oxides' values were calculated beforehand in our DFT code, with the same PAW files. A threshold shift is the vacuum step of a blank, which is the same stack with a layer of HfO₂, less this stack's. The learned potential is poor for open 4f shells, so it melted Lu in place of Tm, and only the DFT relaxation tells the two apart. There Tm is trivalent, with its 4f electrons held in the core, so their levels are left out of the gap. The blank's layer has as many cations as this one. What HSE06 adds to the blank is taken from a blank with eight. No cell was tested for whether bonds still join the silica to the hafnia.", "check_against_measurements": "At this dose the method failed its check. With La, Al and Y, mean shifts from the blank were 0.37 V off, where predicting no shift gives 0.29, though the three came out in the measured order. From the stack with no layer, which wasn't the check's zero, they were 0.20 V off. The measured values were interpolated or scaled from other doses, and the other elements and quantities are unchecked at this one. No measured shift was compared for Tm.", "limits": "There is no silicon channel, gate metal or fixed charge, and the layer was put at the interface by hand. The potentials have no explicit long-range electrostatics. PET-MAD's energies favour large dipoles more than r²SCAN's do, so it probably exaggerates differences between layers. The slab's free faces can set its gap. The melt's height is fixed by an assumed volume for each oxide, which the added thickness mostly repeats.", "note": "This is one small glass. Its step scatters from glass to glass by 0.6 to 1.2 V, depending on the layer, so only the mean of many is a prediction. A state's shares are as our DFT code divides it among the atoms, and another division would give other shares.", "caution": "Some of these results are doubtful; see the notes after them.", "zero_of_the_shifts": "The blank only adds HfO₂ to HfO₂, which should shift nothing, yet its vacuum step lies 0.41 ± 0.05 V from that of the stack with no layer, for an unknown cause. So the zero of these shifts is unsure by about that much, and those from the blank were mostly more negative than the measured ones. This layer's mean shift is negative from the blank and positive from the stack with no layer, so the calculation doesn't show which way it moves a threshold.", "threshold_shift_of_all_cells_V": {"mean": -0.392, "standard_error": 0.08, "cells": 128, "mean_from_the_stack_with_no_layer": 0.018}, "r2SCAN": {"vacuum_step_hafnia_less_silica_eV": -0.401, "slab_gap_eV": 4.09, "highest_filled_state_shares": {"O": 0.96, "Si": 0.02, "Hf": 0.0, "Tm": 0.02}, "lowest_empty_state_shares": {"O": 0.66, "Si": 0.17, "Hf": 0.02, "Tm": 0.15}, "threshold_shift_V": -0.711, "largest_force_left_eV_per_angstrom": 0.056, "dopants": {"Tm": {"effective_coordination_number": 5.13, "oxygen_bond_angstrom": 2.208, "share_of_its_oxygens_on_Si": 0.45, "share_of_its_oxygens_on_Hf": 0.57}}, "Si_O_Si_bridges": 39, "oxygens_on_one_Si": 18, "O_O_bonds": 0}, "structure_from_the_learned_potentials": {"cell_angstrom": [10.5, 10.5, 31.0], "elements": "O O O Si O Si Si Si O O O O O O Si O Si Si O O O O O O Si O Si O O Si Si Si O Si O O O Si Si O O O O O O O O Si O O O Si O Si O O O O O O Si O Si O Si O Si O Si O Si O O O O O O O Hf O O O O O O Hf Hf Hf O Hf O Hf O O Hf O O O O O O O O O O Hf O O Hf O O O O Hf O Hf Hf O O O O Hf O Hf O O Hf O O O Hf Hf O O Hf Hf Hf Hf O Hf Hf O O Hf O O O O O O O Tm O Tm Tm O O Tm O O Tm Tm Tm O O Tm Tm O Tm Tm O O Tm O", "tags": "101000111111111001111000110001010101111100111011101011100000001001110000112112112122122211111222121211211222112211112222212112211111212222212221111111111111111111111111111111", "positions_angstrom": [[5.464, 7.851, 11.822], [4.009, 0.845, 6.045], [9.042, 8.618, 12.97], [4.506, 9.771, 6.16], [3.148, 3.468, 6.512], [2.521, 4.906, 7.109], [2.705, 5.019, 9.966], [9.322, 2.94, 9.532], [3.307, 8.866, 10.87], [1.651, 7.298, 12.408], [8.726, 1.201, 12.483], [7.656, 7.572, 10.693], [1.18, 5.14, 10.408], [7.03, 3.488, 12.772], [1.984, 2.652, 14.673], [4.399, 2.02, 8.405], [7.486, 9.611, 6.352], [4.104, 2.311, 10.03], [1.505, 10.348, 12.416], [3.297, 1.126, 10.831], [4.375, 10.261, 12.647], [7.993, 0.663, 6.21], [10.472, 0.589, 6.595], [8.596, 8.468, 5.937], [4.767, 9.264, 11.398], [6.213, 5.347, 10.828], [9.773, 7.464, 6.493], [3.448, 8.718, 5.449], [9.188, 4.302, 8.622], [2.958, 0.641, 12.376], [3.411, 1.947, 7.108], [5.129, 4.844, 14.362], [0.634, 7.739, 5.604], [8.436, 2.802, 12.278], [2.069, 1.305, 7.766], [1.725, 7.981, 15.733], [1.536, 7.723, 9.707], [8.932, 7.658, 11.652], [2.468, 7.508, 11.027], [8.23, 3.134, 10.69], [2.666, 6.396, 6.401], [0.243, 10.16, 8.99], [9.863, 8.68, 10.681], [3.127, 3.534, 10.365], [9.555, 3.693, 13.05], [9.349, 5.873, 6.42], [5.664, 9.832, 10.135], [7.944, 4.386, 17.321], [9.345, 6.201, 12.09], [8.902, 1.745, 8.488], [5.455, 2.763, 10.82], [9.834, 4.478, 7.134], [3.455, 6.245, 10.762], [5.847, 4.044, 11.762], [0.094, 2.322, 10.323], [1.863, 9.152, 7.289], [10.144, 7.732, 8.07], [6.03, 9.548, 5.579], [9.42, 3.087, 6.329], [0.948, 4.583, 7.283], [9.185, 1.55, 6.888], [3.348, 5.159, 8.466], [6.165, 6.94, 10.617], [7.209, 9.273, 7.914], [2.166, 7.961, 6.175], [1.9, 4.224, 14.129], [0.222, 8.502, 9.317], [4.722, 4.621, 12.782], [1.078, 0.036, 7.65], [4.611, 9.432, 7.758], [5.838, 8.989, 8.712], [5.655, 7.423, 9.101], [8.305, 4.173, 21.448], [3.593, 9.45, 19.756], [1.723, 4.38, 25.499], [8.607, 3.41, 16.129], [0.965, 9.542, 19.641], [4.162, 0.87, 25.549], [1.765, 2.58, 21.47], [0.136, 6.232, 14.45], [1.758, 2.633, 23.542], [8.845, 4.079, 18.623], [1.722, 0.879, 25.495], [6.975, 7.874, 25.5], [0.604, 0.864, 21.857], [5.6, 4.374, 24.026], [0.351, 4.376, 24.023], [8.268, 6.123, 25.123], [0.568, 4.384, 21.944], [6.99, 2.62, 21.459], [5.794, 2.738, 19.898], [2.172, 6.21, 21.383], [8.805, 6.438, 20.466], [4.165, 4.372, 25.55], [5.599, 0.872, 24.026], [9.412, 0.875, 25.551], [3.033, 1.092, 21.077], [1.76, 9.624, 23.541], [6.248, 9.751, 19.748], [9.415, 4.374, 25.549], [7.585, 0.836, 15.663], [0.753, 7.883, 21.801], [9.731, 2.627, 23.733], [3.079, 4.229, 21.326], [6.323, 4.316, 17.516], [8.266, 9.622, 25.125], [9.736, 9.628, 23.736], [4.483, 2.622, 23.736], [7.271, 9.852, 21.424], [5.502, 7.962, 18.007], [7.01, 6.125, 23.54], [9.734, 6.125, 23.73], [9.954, 9.907, 15.384], [4.576, 4.443, 19.976], [6.216, 7.899, 21.698], [1.953, 5.898, 15.491], [8.265, 2.624, 25.126], [4.484, 9.621, 23.733], [7.011, 9.619, 23.542], [6.974, 4.376, 25.496], [1.724, 7.873, 25.493], [4.845, 7.864, 19.889], [1.761, 6.121, 23.537], [10.164, 7.857, 19.904], [3.306, 7.882, 21.673], [4.485, 6.122, 23.733], [0.349, 0.878, 24.026], [5.836, 0.864, 21.91], [3.56, 3.265, 18.628], [5.755, 4.412, 21.909], [2.183, 9.604, 21.291], [9.888, 4.614, 20.245], [9.416, 7.872, 25.546], [8.273, 1.195, 21.023], [0.352, 7.874, 24.021], [5.603, 7.872, 24.026], [3.016, 6.122, 25.122], [3.014, 2.624, 25.124], [4.164, 7.872, 25.55], [7.14, 5.972, 21.442], [3.016, 9.621, 25.124], [7.008, 2.623, 23.543], [6.972, 0.873, 25.496], [9.399, 1.407, 16.3], [8.594, 0.595, 18.039], [6.944, 8.597, 15.721], [9.895, 8.129, 18.005], [6.008, 5.953, 19.854], [5.221, 0.816, 17.653], [4.094, 5.819, 15.251], [0.559, 1.043, 17.639], [0.756, 9.345, 17.179], [0.58, 2.843, 19.802], [0.573, 8.415, 13.979], [7.942, 9.795, 14.402], [8.954, 9.268, 20.628], [5.303, 3.408, 14.996], [4.918, 2.739, 16.884], [1.386, 4.963, 17.014], [6.55, 5.706, 14.441], [1.633, 3.02, 17.749], [6.182, 6.751, 16.414], [0.628, 5.112, 12.441], [8.162, 5.852, 16.613], [0.51, 2.152, 15.133], [6.787, 9.954, 17.491], [8.628, 5.082, 14.567], [3.527, 6.239, 19.753], [9.954, 0.713, 19.728], [4.719, 0.809, 19.742], [2.871, 2.568, 16.041], [0.798, 6.054, 19.87], [10.334, 0.487, 11.247], [2.758, 1.808, 13.474]]}, "structure_after_r2SCAN": {"cell_angstrom": [10.5, 10.5, 31.0], "elements": "O O O Si O Si Si Si O O O O O O Si O Si Si O O O O O O Si O Si O O Si Si Si O Si O O O Si Si O O O O O O O O Si O O O Si O Si O O O O O O Si O Si O Si O Si O Si O Si O O O O O O O Hf O O O O O O Hf Hf Hf O Hf O Hf O O Hf O O O O O O O O O O Hf O O Hf O O O O Hf O Hf Hf O O O O Hf O Hf O O Hf O O O Hf Hf O O Hf Hf Hf Hf O Hf Hf O O Hf O O O O O O O Tm O Tm Tm O O Tm O O Tm Tm Tm O O Tm Tm O Tm Tm O O Tm O", "tags": "101000111111111001111000110001010101111100111011101011100000001001110000112112112122122211111222121211211222112211112222212112211111212222212221111111111111111111111111111111", "positions_angstrom": [[5.508, 7.835, 11.804], [4.009, 0.845, 6.045], [9.136, 8.708, 12.912], [4.506, 9.771, 6.16], [3.148, 3.468, 6.512], [2.521, 4.906, 7.109], [2.718, 5.014, 9.96], [9.37, 2.934, 9.514], [3.384, 8.875, 10.807], [1.682, 7.363, 12.308], [8.795, 1.248, 12.486], [7.712, 7.614, 10.677], [1.188, 5.17, 10.358], [7.11, 3.547, 12.724], [2.222, 2.822, 14.579], [4.399, 2.02, 8.405], [7.486, 9.611, 6.352], [4.145, 2.336, 10.021], [1.603, 10.39, 12.403], [3.384, 1.12, 10.798], [4.437, 10.257, 12.628], [7.993, 0.663, 6.21], [10.472, 0.589, 6.595], [8.596, 8.468, 5.937], [4.827, 9.257, 11.387], [6.324, 5.358, 10.74], [9.773, 7.464, 6.493], [3.448, 8.718, 5.449], [9.188, 4.302, 8.622], [3.058, 0.68, 12.35], [3.411, 1.947, 7.108], [5.301, 5.066, 14.241], [0.634, 7.739, 5.604], [8.521, 2.858, 12.275], [2.069, 1.305, 7.766], [1.938, 8.158, 15.583], [1.627, 7.748, 9.608], [8.982, 7.684, 11.655], [2.527, 7.529, 10.95], [8.304, 3.126, 10.683], [2.666, 6.396, 6.401], [0.243, 10.16, 8.99], [9.96, 8.63, 10.67], [3.132, 3.529, 10.364], [9.661, 3.738, 13.01], [9.349, 5.873, 6.42], [5.728, 9.836, 10.133], [8.188, 4.685, 17.201], [9.345, 6.23, 12.159], [8.902, 1.745, 8.488], [5.501, 2.813, 10.781], [9.834, 4.478, 7.134], [3.481, 6.234, 10.745], [5.933, 4.09, 11.708], [0.159, 2.298, 10.26], [1.863, 9.152, 7.289], [10.144, 7.732, 8.07], [6.03, 9.548, 5.579], [9.42, 3.087, 6.329], [0.948, 4.583, 7.283], [9.185, 1.55, 6.888], [3.348, 5.159, 8.466], [6.228, 6.952, 10.594], [7.209, 9.273, 7.914], [2.166, 7.961, 6.175], [2.127, 4.383, 14.01], [0.276, 8.493, 9.291], [4.827, 4.746, 12.695], [1.078, 0.036, 7.65], [4.611, 9.432, 7.758], [5.838, 8.989, 8.712], [5.655, 7.423, 9.101], [8.673, 4.508, 21.297], [3.926, 9.781, 19.623], [2.112, 4.716, 25.324], [8.807, 3.654, 16.042], [1.316, 9.838, 19.457], [4.551, 1.207, 25.374], [2.115, 2.907, 21.305], [0.314, 6.353, 14.371], [2.148, 2.969, 23.367], [9.108, 4.432, 18.497], [2.111, 1.216, 25.32], [7.364, 8.21, 25.325], [0.951, 1.188, 21.683], [5.989, 4.71, 23.851], [0.741, 4.713, 23.848], [8.657, 6.459, 24.948], [0.941, 4.731, 21.762], [7.364, 2.955, 21.285], [6.181, 3.06, 19.712], [2.525, 6.506, 21.204], [9.159, 6.766, 20.313], [4.554, 4.709, 25.375], [5.989, 1.208, 23.852], [9.802, 1.212, 25.376], [3.373, 1.41, 20.961], [2.15, 9.961, 23.366], [6.574, 10.027, 19.602], [9.805, 4.711, 25.374], [7.801, 1.096, 15.574], [1.111, 8.218, 21.635], [10.12, 2.964, 23.558], [3.445, 4.533, 21.154], [6.563, 4.639, 17.404], [8.655, 9.959, 24.95], [10.125, 9.964, 23.561], [4.872, 2.959, 23.561], [7.621, 10.178, 21.256], [5.725, 8.269, 17.846], [7.399, 6.461, 23.365], [10.123, 6.461, 23.555], [10.174, 10.148, 15.244], [4.947, 4.753, 19.806], [6.563, 8.222, 21.558], [2.144, 6.079, 15.376], [8.654, 2.961, 24.951], [4.874, 9.958, 23.558], [7.4, 9.955, 23.368], [7.364, 4.713, 25.321], [2.113, 8.21, 25.318], [5.171, 8.187, 19.766], [2.15, 6.458, 23.362], [10.51, 8.175, 19.757], [3.657, 8.186, 21.5], [4.874, 6.459, 23.558], [0.738, 1.214, 23.851], [6.196, 1.203, 21.732], [3.882, 3.498, 18.514], [6.113, 4.738, 21.725], [2.522, 9.916, 21.133], [10.231, 4.945, 20.074], [9.805, 8.209, 25.371], [8.615, 1.512, 20.858], [0.741, 8.21, 23.846], [5.992, 8.208, 23.851], [3.405, 6.458, 24.947], [3.404, 2.96, 24.95], [4.554, 8.208, 25.375], [7.492, 6.304, 21.269], [3.405, 9.957, 24.949], [7.397, 2.959, 23.368], [7.361, 1.21, 25.321], [9.61, 1.657, 16.205], [8.856, 0.868, 17.929], [7.144, 8.844, 15.57], [10.222, 8.418, 17.852], [6.365, 6.29, 19.684], [5.476, 1.041, 17.529], [4.266, 6.018, 15.141], [0.821, 1.305, 17.512], [1.084, 9.636, 17.036], [0.888, 3.146, 19.651], [0.694, 8.55, 13.913], [8.13, 10.086, 14.258], [9.31, 9.594, 20.477], [5.566, 3.655, 14.892], [5.226, 2.971, 16.78], [1.635, 5.166, 16.916], [6.685, 5.97, 14.251], [1.939, 3.226, 17.631], [6.362, 7.006, 16.27], [0.73, 5.181, 12.424], [8.37, 6.12, 16.419], [0.746, 2.375, 15.051], [7.045, 10.188, 17.362], [8.75, 5.305, 14.408], [3.877, 6.536, 19.591], [10.291, 1.008, 19.588], [5.053, 1.14, 19.633], [3.164, 2.748, 15.906], [1.147, 6.382, 19.702], [10.395, 0.48, 11.234], [2.915, 1.903, 13.384]]}, "notes_on_the_results": {"known_limit": "Where our DFT code holds a lanthanide's 4f shell in the core, it uses pslibrary's PAW files with an added f projector. That projector was set by agreement with VASP, so a repeat in VASP isn't wholly independent. "}, "run_times": ["melt and quench of 2 cells with the learned potential PET-MAD, 64 runs (174 atoms): 3,238 to 5,021 s each on 4 vCPUs (AMD EPYC).", "r²SCAN relaxation in our DFT code, 128 runs (174 atoms): 156 to 1,093 s each on 16 vCPUs (AMD EPYC, Intel Xeon).", "HSE06 single point in our DFT code, 4 runs (174 atoms): 609 to 1,750 s each on 16 vCPUs (AMD EPYC, Intel Xeon)."]}